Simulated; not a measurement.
{"formula": "B8O", "space_group": "Pm", "property": "elastic stiffness", "method": {"name": "r²SCAN, from the stresses under strains of about 1% with the atoms relaxed, at 0 K", "program": "dft", "known_error": "In our tests of r²SCAN on semiconductors and insulators without moments, the bulk modulus was typically 6% from the measured one (167 crystals), and the shear modulus 4%, mostly too high (57)."}, "notes": ["The constants are the independent ones, in Voigt's notation, with x along a and y in the plane of a and b.", "The first three moduli are a polycrystal's, as Hill's means of Reuss's and Voigt's bounds, and they give the sound speeds and the Debye temperature. The hydrostatic bulk modulus is a single crystal's, in the limit of zero pressure. The minimum conductivity is Cahill's estimate of what vibrations alone would carry in the same solid fully disordered, at high temperature, and isn't the crystal's.", "An elastically stable crystal can still have unstable vibrations.", "The remaining notes are on the crystal's structure and ground state.", "The gap in r²SCAN is typically 20 to 30% too narrow, by our tests."], "structure": {"cell": {"a": 5.121, "b": 5.3, "c": 7.338, "beta": 92.4}, "sites": [["B", "1a", 0, 0, 0], ["B", "1a", 0.2106, 0, 0.2024], ["B", "1a", 0.4521, 0, 0.7972], ["B", "1a", 0.6708, 0, 0.9961], ["B", "1b", 0.156, 0.5, 0.5068], ["B", "1b", 0.4852, 0.5, 0.5048], ["B", "1b", 0.6804, 0.5, 0.72], ["B", "1b", 0.9502, 0.5, 0.3018], ["B", "2c", 0.1636, 0.169, 0.8324], ["B", "2c", 0.1951, 0.2651, 0.0609], ["B", "2c", 0.4758, 0.2799, 0.9285], ["B", "2c", 0.5044, 0.1698, 0.1641], ["B", "2c", 0.6579, 0.3337, 0.3352], ["B", "2c", 0.681, 0.2391, 0.5662], ["B", "2c", 0.9648, 0.2373, 0.443], ["B", "2c", 0.986, 0.3345, 0.6756], ["O", "1a", 0.0869, 0, 0.3827], ["O", "1a", 0.5645, 0, 0.6191], ["O", "1b", 0.0735, 0.5, 0.1232]], "relaxed_in": "r²SCAN", "starting_structure": "a calculated one from the Materials Project"}, "values": {"bulk_modulus_GPa": 216, "shear_modulus_GPa": 199, "young_modulus_GPa": 457, "poisson_ratio": 0.15, "elastically_stable": true, "elastic_constants_GPa": {"C11": 494, "C12": 48.2, "C13": 88.5, "C22": 519, "C23": 114, "C33": 437, "C44": 213, "C55": 230, "C66": 163, "C15": -5.1, "C25": -21.0, "C35": -1.0, "C46": 11.5}, "density_g_per_cm3": 2.57, "hydrostatic_bulk_modulus_GPa": 216, "bulk_modulus_bounds_GPa": [216, 217], "shear_modulus_bounds_GPa": [196, 201], "universal_anisotropy_index": 0.13, "bulk_over_shear_modulus": 1.09, "young_moduli_along_x_y_z_GPa": [475, 487, 399], "linear_compressibilities_along_x_y_z_per_TPa": [1.6, 1.44, 1.59], "longitudinal_sound_speed_km_per_s": 13.7, "transverse_sound_speed_km_per_s": 8.8, "mean_sound_speed_km_per_s": 9.67, "debye_temperature_K": 1479, "minimum_lattice_thermal_conductivity_W_per_m_K": 4.6}, "ground_state": {"method": "r²SCAN", "program": "dft", "energy_above_hull_meV_per_atom": 20, "magnetic_order": "none"}, "run_times": {"this_property": ["r²SCAN relaxation in a fixed cell for the elastic constants, 9 runs (27 atoms, 96 k-points): from 8 s (1 step) to 30 s (5 steps) on 16 vCPUs (Intel Xeon), summing to 3.0 min."]}}